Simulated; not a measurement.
{"formula": "La3Pt3Bi4", "space_group": "I-43d", "property": "surface energy and work function", "of": {"face": "(2 1 1)", "terminations": ["Bi, with La at 0.18 Å beneath it as cut", "La, with Bi at 0.52 Å beneath it as cut"]}, "method": {"name": "r²SCAN+rVV10 on a slab", "program": "dft", "known_error": "In our r²SCAN tests, work functions were 0.2 eV too low on average and up to 0.7 (37 faces of 16 crystals), and five elements' mean surface energies within 21% of measurement; compounds' are untested."}, "notes": ["The surface stress is rough: in our test on one face of a metal, it went from 0.8 to 1.9 N/m with the mesh and the thickness.", "The cut breaks 15.8 La–Bi (3.51 to 3.53 Å), 6.3 La–Pt (3.11 Å) and 4.7 Pt–Bi (2.85 Å) bonds per nm², for the two new faces together.", "The slab's two sides differ, so its energy and stress are their means, and any pair of numbers is in the order of the terminations.", "The slab is bare and stoichiometric. A learned potential (PET-OMat) chose its cut and starting positions, from which r²SCAN+rVV10 relaxed it, with its middle held. A reconstruction may have been missed, and no other thickness was tried.", "The values leave out spin–orbit coupling."], "values": {"mean_surface_energy_J_per_m2": 1.01, "work_function_eV": [3.44, 3.78], "mean_tensile_surface_stress_averaged_over_directions_N_per_m": 1.0, "outer_atoms_move_out_from_slab_middle_A": [{"Bi": 0.12}, {"La": -0.31}]}, "structure": {"cell": {"a": 10.172}, "sites": [["La", "12a", 0.375, 0, 0.25], ["Pt", "12b", 0.875, 0, 0.25], ["Bi", "16c", 0.0845, 0.0845, 0.0845]], "relaxed_in": "r²SCAN+rVV10", "starting_structure": "a calculated one from the Materials Project", "slab": {"atoms": 60, "thickness_A": 12.5, "surface_cell": {"a": 8.81, "b": 14.39, "gamma": 90.0}}}, "ground_state": {"method": "r²SCAN+rVV10", "program": "dft", "energy_above_hull_meV_per_atom": 9, "magnetic_order": "none"}, "notes_on_the_results": {"notes": ["Another cut of this face gives 1.03 J/m², as the mean of its two sides."]}, "run_times": {"this_property": ["The learned potential PET-OMat, first guess at the structure, which DFT may not use (20 atoms): 11 s on 4 vCPUs (AMD EPYC).", "The learned potential PET-OMat, screening and relaxations of candidate slabs, 3 runs (at most 112 atoms): from 42 s (1 face) to 3.8 min (7 faces) on 16 vCPUs, summing to 5.3 min.", "r²SCAN+rVV10 relaxation in a fixed cell, 6 runs (cell with vacuum): from 2.2 min (40 atoms, 25 k-points, 5 steps) to 8.9 min (60 atoms, 16 k-points, 13 steps) on 16 vCPUs (AMD EPYC), summing to 25 min.", "r²SCAN+rVV10 relaxation in a fixed cell (40 atoms, 25 k-points, cell with vacuum, 6 steps): 8 s on one H100 GPU.", "r²SCAN+rVV10 single point, 9 runs: from 72 s (20 atoms, 448 k-points) to 3.8 min (60 atoms, 28 k-points, cell with vacuum) on 16 vCPUs (AMD EPYC), summing to 23 min.", "r²SCAN+rVV10 single point (40 atoms, 49 k-points, cell with vacuum): 8 s on one H100 GPU.", "Together these used 14 vCPU-hours and 16 s of an H100.", "These runs were for 7 cuts of its faces together."]}}